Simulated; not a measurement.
{"series": "On surfaces of Al₂O₃ that end in a halide, SiCl₂(CH₃)₂ hands one Cl to a metal atom, and leaves with one of the surface's halogen atoms", "what_changes": "the face or the site", "about": "These values are gathered from the members' own records, and the series may have further members that aren't given here. A pair of members is compared in the methods that have both. The methods disagree on it if two put it in opposite orders, each by more than any stated margin, and it's otherwise too close to tell if one is within that margin. Signs are counted likewise. A percentage is null where the mean size is within the margin. Agreement between methods doesn't show that they're right.", "quantities": [{"quantity": "the barrier from the lowest earlier minimum on the surface to the saddle, in eV", "methods_and_checks": ["A model of a step in thermal atomic layer etching. Materials and reagents are varied systematically, so this pair needn't be a known or workable etch. A star marks what is bound to the surface. Each gas is the one written molecule, though some would condense or form dimers, as those of Al and Ga do strongly. Plane-wave PAW DFT on slabs in the DFT code, with no zero-point terms. A learned potential proposed the structures, r²SCAN+rVV10 converged them, and any other method is a single point on those. This sort missed our check against the temperatures at which chlorosilanes begin to exchange Cl for F on fluoride powders, which tests only an order. Over 14 cases, the path's highest point over the free reagent in r²SCAN+rVV10 put 16 of 22 like pairs (73%) in the measured order, where the mark was 75% and chance gives 50%. No other reagent or sort of surface was tested. Si(CH₃)₄, which doesn't react, lay above SiCl₄ on 5 of the 5 fluorides that have both values, where the mark was 5 of 6. No single step's measured barrier was found. RPBE has no dispersion term, so can put a state that dispersion binds, as it does a large adsorbed molecule, far too high. The methods' agreement is therefore also counted without it. A search with twice the effort and another seed led DFT to a highest saddle or a product over 0.1 eV lower in 8 of 28 repeated cases (by up to 1.19 eV), and to another sort of outcome in 3. On bare oxides alone, it found a lower one in 4 of 7. "], "members": [{"member": "amorphous Al₂O₃ with 7.2 F per nm²", "note": "F* + SiCl₂(CH₃)₂ → Cl* + SiFCl(CH₃)₂. Si goes to a terminal F of the same Al atom. It's on the prepared surface, which can rebuild to a lower form. Its own record lists a doubt. It counts from the gas bound at another site.", "r²SCAN+rVV10": 0.77, "HSE06-D3(BJ)": 0.86, "rev-vdW-DF2": 0.8, "RPBE": 0.93, "ωB97M-V": 0.81}, {"member": "fluorinated α-Al₂O₃(0001), with 10.2 F per nm²", "note": "F* + SiCl₂(CH₃)₂ → Cl* + SiFCl(CH₃)₂. Si goes to a terminal F of the same Al atom. It's on the prepared surface, which can rebuild to a lower form. Its own record lists a doubt.", "r²SCAN+rVV10": 0.41, "HSE06-D3(BJ)": 0.44, "rev-vdW-DF2": 0.41, "RPBE": 0.54, "ωB97M-V": 0.41}, {"member": "fluorinated α-Al₂O₃(0001), with 15.3 F per nm²", "note": "F* + SiCl₂(CH₃)₂ → Cl* + SiFCl(CH₃)₂. Si goes to a bridging F that isn't bonded to that Al atom. The path also pulls the metal atom from its site. In r²SCAN+rVV10 this path's own products lie 0.2 eV above the saddle. Its path ends far above the lowest product."}], "agreement": {"margin": 0.03, "all methods but RPBE": {"on_each_member's_sign": {"agree": 2, "disagree": 0}, "on_each_pair's_order": {"agree": 1, "disagree": 0}}, "all methods": {"on_each_member's_sign": {"agree": 2, "disagree": 0}, "on_each_pair's_order": {"agree": 1, "disagree": 0}}, "HSE06-D3(BJ) against r²SCAN+rVV10": {"on_each_member's_sign": {"agree": 2, "disagree": 0}, "on_each_pair's_order": {"agree": 1, "disagree": 0}, "mean_difference": 0.06, "mean_absolute_difference_as_percent_of_the_mean_size": 10.2, "mean_absolute_difference_in_changes_between_members_as_percent_of_their_mean_size": 16.7}, "rev-vdW-DF2 against r²SCAN+rVV10": {"on_each_member's_sign": {"agree": 2, "disagree": 0}, "on_each_pair's_order": {"agree": 1, "disagree": 0}, "mean_difference": 0.015, "mean_absolute_difference_as_percent_of_the_mean_size": 2.5, "mean_absolute_difference_in_changes_between_members_as_percent_of_their_mean_size": 8.3}, "ωB97M-V against r²SCAN+rVV10": {"on_each_member's_sign": {"agree": 2, "disagree": 0}, "on_each_pair's_order": {"agree": 1, "disagree": 0}, "mean_difference": 0.02, "mean_absolute_difference_as_percent_of_the_mean_size": 3.4, "mean_absolute_difference_in_changes_between_members_as_percent_of_their_mean_size": 11.1}, "RPBE against r²SCAN+rVV10": {"on_each_member's_sign": {"agree": 2, "disagree": 0}, "on_each_pair's_order": {"agree": 1, "disagree": 0}, "mean_difference": 0.145, "mean_absolute_difference_as_percent_of_the_mean_size": 24.6, "mean_absolute_difference_in_changes_between_members_as_percent_of_their_mean_size": 8.3}}}, {"quantity": "the largest rise on the whole way from the reactants to the products, any desorption included, in eV", "methods_and_checks": ["A model of a step in thermal atomic layer etching. Materials and reagents are varied systematically, so this pair needn't be a known or workable etch. A star marks what is bound to the surface. Each gas is the one written molecule, though some would condense or form dimers, as those of Al and Ga do strongly. Plane-wave PAW DFT on slabs in the DFT code, with no zero-point terms. A learned potential proposed the structures, r²SCAN+rVV10 converged them, and any other method is a single point on those. This sort missed our check against the temperatures at which chlorosilanes begin to exchange Cl for F on fluoride powders, which tests only an order. Over 14 cases, the path's highest point over the free reagent in r²SCAN+rVV10 put 16 of 22 like pairs (73%) in the measured order, where the mark was 75% and chance gives 50%. No other reagent or sort of surface was tested. Si(CH₃)₄, which doesn't react, lay above SiCl₄ on 5 of the 5 fluorides that have both values, where the mark was 5 of 6. No single step's measured barrier was found. RPBE has no dispersion term, so can put a state that dispersion binds, as it does a large adsorbed molecule, far too high. The methods' agreement is therefore also counted without it. A search with twice the effort and another seed led DFT to a highest saddle or a product over 0.1 eV lower in 8 of 28 repeated cases (by up to 1.19 eV), and to another sort of outcome in 3. On bare oxides alone, it found a lower one in 4 of 7. "], "members": [{"member": "amorphous Al₂O₃ with 7.2 F per nm²", "note": "F* + SiCl₂(CH₃)₂ → Cl* + SiFCl(CH₃)₂. Si goes to a terminal F of the same Al atom. It's on the prepared surface, which can rebuild to a lower form. In r²SCAN+rVV10 it is the leaving molecule's desorption (with any later settling of the surface), after the exchange, from the most strongly bound state that a separate search found, into which no path was calculated. Along the path alone it's 0.77 eV. Its own record lists a doubt.", "r²SCAN+rVV10": 1.02, "HSE06-D3(BJ)": 1.09, "rev-vdW-DF2": 0.92, "RPBE": 0.93, "ωB97M-V": 1.04}, {"member": "fluorinated α-Al₂O₃(0001), with 10.2 F per nm²", "note": "F* + SiCl₂(CH₃)₂ → Cl* + SiFCl(CH₃)₂. Si goes to a terminal F of the same Al atom. It's on the prepared surface, which can rebuild to a lower form. In r²SCAN+rVV10 it is the leaving molecule's desorption (with any later settling of the surface), after the exchange, from the most strongly bound state that a separate search found, into which no path was calculated. Along the path alone it's 0.72 eV. Its own record lists a doubt.", "r²SCAN+rVV10": 0.97, "HSE06-D3(BJ)": 0.94, "rev-vdW-DF2": 0.79, "RPBE": 0.76, "ωB97M-V": 0.98}, {"member": "fluorinated α-Al₂O₃(0001), with 15.3 F per nm²", "note": "F* + SiCl₂(CH₃)₂ → Cl* + SiFCl(CH₃)₂. Si goes to a bridging F that isn't bonded to that Al atom. The path also pulls the metal atom from its site. In r²SCAN+rVV10 this path's own products lie 0.2 eV above the saddle. Its path ends far above the lowest product."}], "agreement": {"margin": 0.03, "all methods but RPBE": {"on_each_member's_sign": {"agree": 2, "disagree": 0}, "on_each_pair's_order": {"agree": 1, "disagree": 0}}, "all methods": {"on_each_member's_sign": {"agree": 2, "disagree": 0}, "on_each_pair's_order": {"agree": 1, "disagree": 0}}, "HSE06-D3(BJ) against r²SCAN+rVV10": {"on_each_member's_sign": {"agree": 2, "disagree": 0}, "on_each_pair's_order": {"agree": 1, "disagree": 0}, "mean_difference": 0.02, "mean_absolute_difference_as_percent_of_the_mean_size": 5.0, "mean_absolute_difference_in_changes_between_members_as_percent_of_their_mean_size": 200.0}, "rev-vdW-DF2 against r²SCAN+rVV10": {"on_each_member's_sign": {"agree": 2, "disagree": 0}, "on_each_pair's_order": {"agree": 1, "disagree": 0}, "mean_difference": -0.14, "mean_absolute_difference_as_percent_of_the_mean_size": 14.1, "mean_absolute_difference_in_changes_between_members_as_percent_of_their_mean_size": 160.0}, "ωB97M-V against r²SCAN+rVV10": {"on_each_member's_sign": {"agree": 2, "disagree": 0}, "on_each_pair's_order": {"agree": 1, "disagree": 0}, "mean_difference": 0.015, "mean_absolute_difference_as_percent_of_the_mean_size": 1.5, "mean_absolute_difference_in_changes_between_members_as_percent_of_their_mean_size": 20.0}, "RPBE against r²SCAN+rVV10": {"on_each_member's_sign": {"agree": 2, "disagree": 0}, "on_each_pair's_order": {"agree": 1, "disagree": 0}, "mean_difference": -0.15, "mean_absolute_difference_as_percent_of_the_mean_size": 15.1, "mean_absolute_difference_in_changes_between_members_as_percent_of_their_mean_size": 240.0}}}, {"quantity": "the saddle's energy from the gas, in eV", "methods_and_checks": ["A model of a step in thermal atomic layer etching. Materials and reagents are varied systematically, so this pair needn't be a known or workable etch. A star marks what is bound to the surface. Each gas is the one written molecule, though some would condense or form dimers, as those of Al and Ga do strongly. Plane-wave PAW DFT on slabs in the DFT code, with no zero-point terms. A learned potential proposed the structures, r²SCAN+rVV10 converged them, and any other method is a single point on those. This sort missed our check against the temperatures at which chlorosilanes begin to exchange Cl for F on fluoride powders, which tests only an order. Over 14 cases, the path's highest point over the free reagent in r²SCAN+rVV10 put 16 of 22 like pairs (73%) in the measured order, where the mark was 75% and chance gives 50%. No other reagent or sort of surface was tested. Si(CH₃)₄, which doesn't react, lay above SiCl₄ on 5 of the 5 fluorides that have both values, where the mark was 5 of 6. No single step's measured barrier was found. RPBE has no dispersion term, so can put a state that dispersion binds, as it does a large adsorbed molecule, far too high. The methods' agreement is therefore also counted without it. A search with twice the effort and another seed led DFT to a highest saddle or a product over 0.1 eV lower in 8 of 28 repeated cases (by up to 1.19 eV), and to another sort of outcome in 3. On bare oxides alone, it found a lower one in 4 of 7. "], "members": [{"member": "amorphous Al₂O₃ with 7.2 F per nm²", "note": "F* + SiCl₂(CH₃)₂ → Cl* + SiFCl(CH₃)₂. Si goes to a terminal F of the same Al atom. It's on the prepared surface, which can rebuild to a lower form. Its own record lists a doubt.", "r²SCAN+rVV10": 0.01, "HSE06-D3(BJ)": -0.01, "rev-vdW-DF2": 0.1, "RPBE": 0.85, "ωB97M-V": 0.02}, {"member": "fluorinated α-Al₂O₃(0001), with 10.2 F per nm²", "note": "F* + SiCl₂(CH₃)₂ → Cl* + SiFCl(CH₃)₂. Si goes to a terminal F of the same Al atom. It's on the prepared surface, which can rebuild to a lower form. Its own record lists a doubt.", "r²SCAN+rVV10": -0.27, "HSE06-D3(BJ)": -0.28, "rev-vdW-DF2": -0.15, "RPBE": 0.76, "ωB97M-V": -0.29}, {"member": "fluorinated α-Al₂O₃(0001), with 15.3 F per nm²", "note": "F* + SiCl₂(CH₃)₂ → Cl* + SiFCl(CH₃)₂. Si goes to a bridging F that isn't bonded to that Al atom. The path also pulls the metal atom from its site. In r²SCAN+rVV10 this path's own products lie 0.2 eV above the saddle. Its path ends far above the lowest product."}], "agreement": {"margin": 0.03, "all methods but RPBE": {"on_each_member's_sign": {"agree": 1, "disagree": 0, "too_close_to_tell": 1}, "on_each_pair's_order": {"agree": 1, "disagree": 0}}, "all methods": {"on_each_member's_sign": {"agree": 0, "disagree": 1, "too_close_to_tell": 1}, "on_each_pair's_order": {"agree": 1, "disagree": 0}}, "HSE06-D3(BJ) against r²SCAN+rVV10": {"on_each_member's_sign": {"agree": 1, "disagree": 0, "too_close_to_tell": 1}, "on_each_pair's_order": {"agree": 1, "disagree": 0}, "mean_difference": -0.015, "mean_absolute_difference_as_percent_of_the_mean_size": 10.7, "mean_absolute_difference_in_changes_between_members_as_percent_of_their_mean_size": 3.6}, "rev-vdW-DF2 against r²SCAN+rVV10": {"on_each_member's_sign": {"agree": 1, "disagree": 0, "too_close_to_tell": 1}, "on_each_pair's_order": {"agree": 1, "disagree": 0}, "mean_difference": 0.105, "mean_absolute_difference_as_percent_of_the_mean_size": 75.0, "mean_absolute_difference_in_changes_between_members_as_percent_of_their_mean_size": 10.7}, "ωB97M-V against r²SCAN+rVV10": {"on_each_member's_sign": {"agree": 1, "disagree": 0, "too_close_to_tell": 1}, "on_each_pair's_order": {"agree": 1, "disagree": 0}, "mean_difference": -0.005, "mean_absolute_difference_as_percent_of_the_mean_size": 10.7, "mean_absolute_difference_in_changes_between_members_as_percent_of_their_mean_size": 10.7}, "RPBE against r²SCAN+rVV10": {"on_each_member's_sign": {"agree": 0, "disagree": 1, "too_close_to_tell": 1}, "on_each_pair's_order": {"agree": 1, "disagree": 0}, "mean_difference": 0.935, "mean_absolute_difference_as_percent_of_the_mean_size": 667.9, "mean_absolute_difference_in_changes_between_members_as_percent_of_their_mean_size": 67.9}}}, {"quantity": "the adsorption energy, in eV", "methods_and_checks": ["A model of a step in thermal atomic layer etching. Materials and reagents are varied systematically, so this pair needn't be a known or workable etch. A star marks what is bound to the surface. Each gas is the one written molecule, though some would condense or form dimers, as those of Al and Ga do strongly. Plane-wave PAW DFT on slabs in the DFT code, with no zero-point terms. A learned potential proposed the structures, r²SCAN+rVV10 converged them, and any other method is a single point on those. This sort missed our check against the temperatures at which chlorosilanes begin to exchange Cl for F on fluoride powders, which tests only an order. Over 14 cases, the path's highest point over the free reagent in r²SCAN+rVV10 put 16 of 22 like pairs (73%) in the measured order, where the mark was 75% and chance gives 50%. No other reagent or sort of surface was tested. Si(CH₃)₄, which doesn't react, lay above SiCl₄ on 5 of the 5 fluorides that have both values, where the mark was 5 of 6. No single step's measured barrier was found. RPBE has no dispersion term, so can put a state that dispersion binds, as it does a large adsorbed molecule, far too high. The methods' agreement is therefore also counted without it. A search with twice the effort and another seed led DFT to a highest saddle or a product over 0.1 eV lower in 8 of 28 repeated cases (by up to 1.19 eV), and to another sort of outcome in 3. On bare oxides alone, it found a lower one in 4 of 7. "], "members": [{"member": "amorphous Al₂O₃ with 7.2 F per nm²", "note": "F* + SiCl₂(CH₃)₂ → Cl* + SiFCl(CH₃)₂. It's on the prepared surface, which can rebuild to a lower form. Its own record lists a doubt.", "r²SCAN+rVV10": -0.76, "HSE06-D3(BJ)": -0.87, "rev-vdW-DF2": -0.7, "RPBE": -0.08, "ωB97M-V": -0.78}, {"member": "fluorinated α-Al₂O₃(0001), with 10.2 F per nm²", "note": "F* + SiCl₂(CH₃)₂ → Cl* + SiFCl(CH₃)₂. It's on the prepared surface, which can rebuild to a lower form. Its own record lists a doubt.", "r²SCAN+rVV10": -0.68, "HSE06-D3(BJ)": -0.71, "rev-vdW-DF2": -0.56, "RPBE": 0.22, "ωB97M-V": -0.7}, {"member": "fluorinated α-Al₂O₃(0001), with 15.3 F per nm²", "note": "F* + SiCl₂(CH₃)₂ → Cl* + SiFCl(CH₃)₂. Its own record lists a doubt.", "r²SCAN+rVV10": -0.32, "HSE06-D3(BJ)": -0.43, "rev-vdW-DF2": -0.28, "RPBE": 0.18, "ωB97M-V": -0.35}], "agreement": {"margin": 0.03, "all methods but RPBE": {"on_each_member's_sign": {"agree": 3, "disagree": 0}, "on_each_pair's_order": {"agree": 3, "disagree": 0}}, "all methods": {"on_each_member's_sign": {"agree": 1, "disagree": 2}, "on_each_pair's_order": {"agree": 2, "disagree": 1}}, "HSE06-D3(BJ) against r²SCAN+rVV10": {"on_each_member's_sign": {"agree": 3, "disagree": 0}, "on_each_pair's_order": {"agree": 3, "disagree": 0}, "mean_difference": -0.0833, "mean_absolute_difference_as_percent_of_the_mean_size": 14.2, "mean_absolute_difference_in_changes_between_members_as_percent_of_their_mean_size": 18.2}, "rev-vdW-DF2 against r²SCAN+rVV10": {"on_each_member's_sign": {"agree": 3, "disagree": 0}, "on_each_pair's_order": {"agree": 3, "disagree": 0}, "mean_difference": 0.0733, "mean_absolute_difference_as_percent_of_the_mean_size": 12.5, "mean_absolute_difference_in_changes_between_members_as_percent_of_their_mean_size": 18.2}, "ωB97M-V against r²SCAN+rVV10": {"on_each_member's_sign": {"agree": 3, "disagree": 0}, "on_each_pair's_order": {"agree": 3, "disagree": 0}, "mean_difference": -0.0233, "mean_absolute_difference_as_percent_of_the_mean_size": 4.0, "mean_absolute_difference_in_changes_between_members_as_percent_of_their_mean_size": 2.3}, "RPBE against r²SCAN+rVV10": {"on_each_member's_sign": {"agree": 1, "disagree": 2}, "on_each_pair's_order": {"agree": 2, "disagree": 1}, "mean_difference": 0.693, "mean_absolute_difference_as_percent_of_the_mean_size": 118.2, "mean_absolute_difference_in_changes_between_members_as_percent_of_their_mean_size": 90.9}}}, {"quantity": "the reaction energy, in eV", "methods_and_checks": ["A model of a step in thermal atomic layer etching. Materials and reagents are varied systematically, so this pair needn't be a known or workable etch. A star marks what is bound to the surface. Each gas is the one written molecule, though some would condense or form dimers, as those of Al and Ga do strongly. Plane-wave PAW DFT on slabs in the DFT code, with no zero-point terms. A learned potential proposed the structures, r²SCAN+rVV10 converged them, and any other method is a single point on those. This sort missed our check against the temperatures at which chlorosilanes begin to exchange Cl for F on fluoride powders, which tests only an order. Over 14 cases, the path's highest point over the free reagent in r²SCAN+rVV10 put 16 of 22 like pairs (73%) in the measured order, where the mark was 75% and chance gives 50%. No other reagent or sort of surface was tested. Si(CH₃)₄, which doesn't react, lay above SiCl₄ on 5 of the 5 fluorides that have both values, where the mark was 5 of 6. No single step's measured barrier was found. RPBE has no dispersion term, so can put a state that dispersion binds, as it does a large adsorbed molecule, far too high. The methods' agreement is therefore also counted without it. A search with twice the effort and another seed led DFT to a highest saddle or a product over 0.1 eV lower in 8 of 28 repeated cases (by up to 1.19 eV), and to another sort of outcome in 3. On bare oxides alone, it found a lower one in 4 of 7. "], "members": [{"member": "amorphous Al₂O₃ with 7.2 F per nm²", "note": "F* + SiCl₂(CH₃)₂ → Cl* + SiFCl(CH₃)₂. It's on the prepared surface, which can rebuild to a lower form. Its own record lists a doubt.", "r²SCAN+rVV10": -0.24, "HSE06-D3(BJ)": -0.25, "rev-vdW-DF2": -0.18, "RPBE": -0.12, "ωB97M-V": -0.25}, {"member": "fluorinated α-Al₂O₃(0001), with 10.2 F per nm²", "note": "F* + SiCl₂(CH₃)₂ → Cl* + SiFCl(CH₃)₂. It's on the prepared surface, which can rebuild to a lower form. Its own record lists a doubt.", "r²SCAN+rVV10": -0.27, "HSE06-D3(BJ)": -0.29, "rev-vdW-DF2": -0.22, "RPBE": -0.16, "ωB97M-V": -0.28}, {"member": "fluorinated α-Al₂O₃(0001), with 15.3 F per nm²", "note": "F* + SiCl₂(CH₃)₂ → Cl* + SiFCl(CH₃)₂. The surface after is in the lowest form that was found with the ligand on that atom, and not the path's own. Its own record lists a doubt.", "r²SCAN+rVV10": 0.68, "rev-vdW-DF2": 0.68, "RPBE": 0.89, "HSE06-D3(BJ)": 0.58, "ωB97M-V": 0.61}], "agreement": {"margin": 0.03, "all methods but RPBE": {"on_each_member's_sign": {"agree": 3, "disagree": 0}, "on_each_pair's_order": {"agree": 2, "disagree": 0, "too_close_to_tell": 1}}, "all methods": {"on_each_member's_sign": {"agree": 3, "disagree": 0}, "on_each_pair's_order": {"agree": 2, "disagree": 0, "too_close_to_tell": 1}}, "HSE06-D3(BJ) against r²SCAN+rVV10": {"on_each_member's_sign": {"agree": 3, "disagree": 0}, "on_each_pair's_order": {"agree": 2, "disagree": 0, "too_close_to_tell": 1}, "mean_difference": -0.0433, "mean_absolute_difference_as_percent_of_the_mean_size": 10.9, "mean_absolute_difference_in_changes_between_members_as_percent_of_their_mean_size": 9.5}, "rev-vdW-DF2 against r²SCAN+rVV10": {"on_each_member's_sign": {"agree": 3, "disagree": 0}, "on_each_pair's_order": {"agree": 2, "disagree": 0, "too_close_to_tell": 1}, "mean_difference": 0.0367, "mean_absolute_difference_as_percent_of_the_mean_size": 9.2, "mean_absolute_difference_in_changes_between_members_as_percent_of_their_mean_size": 6.3}, "ωB97M-V against r²SCAN+rVV10": {"on_each_member's_sign": {"agree": 3, "disagree": 0}, "on_each_pair's_order": {"agree": 2, "disagree": 0, "too_close_to_tell": 1}, "mean_difference": -0.03, "mean_absolute_difference_as_percent_of_the_mean_size": 7.6, "mean_absolute_difference_in_changes_between_members_as_percent_of_their_mean_size": 6.3}, "RPBE against r²SCAN+rVV10": {"on_each_member's_sign": {"agree": 3, "disagree": 0}, "on_each_pair's_order": {"agree": 2, "disagree": 0, "too_close_to_tell": 1}, "mean_difference": 0.147, "mean_absolute_difference_as_percent_of_the_mean_size": 37.0, "mean_absolute_difference_in_changes_between_members_as_percent_of_their_mean_size": 10.5}}}]}